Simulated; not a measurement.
{"material": "amorphous SiO₂/largely crystalline HfO₂ with an oxide layer of 50% Nb and 50% Zr", "family": "dipole layers between amorphous silica and largely crystalline hafnia", "design": {"dopant": "Nb", "codopant": "Zr", "share": 50}, "added_cations_1e14_per_cm2": {"Nb": 3.63, "Zr": 3.63}, "method": "Learned potentials made this structure. NEP89 quenched the two films, and PET-MAD relaxed them, and then, with every mass set to 25 u, melted the middle of the stack at 5000 K, held it at 3200 K for 4.5 ps, cooled it to 1400 K in 9 ps and then to 100 K, and relaxed it. r²SCAN at 500 eV (PAW, Γ point, dipole correction) then relaxed it for up to 12 steps, towards 0.12 eV/Å. Atoms tagged 0 stayed where the potentials put them, and those tagged 2 moved as one body. The undoped stacks' and crystalline oxides' values were calculated beforehand in the DFT code, with the same PAW files. A threshold shift is the vacuum step of a blank, which is the same stack with a layer of HfO₂, less this stack's.", "check_against_measurements": "This method missed its check: for six elements, differences between mean shifts were 0.32 V off, where 0.25 was allowed and predicting no change gives 0.44. That supports a large change's direction, and not its size. The other quantities are unchecked. No measured shift was compared for Nb. No measured shift was compared for Zr.", "limits": "There is no silicon channel, gate metal or fixed charge, and the layer was put at the interface by hand. The potentials have no explicit long-range electrostatics. PET-MAD's energies favour large dipoles more than r²SCAN's do, so it probably exaggerates differences between layers. The slab's free faces can set its gap. The melt's height is fixed by an assumed volume for each oxide, which the added thickness mostly repeats.", "note": "This is one small glass. Its step scatters from glass to glass by 0.6 to 1.2 V, depending on the layer, so only the mean of many is a prediction. A state's shares are as the DFT code divides it among the atoms, and another division would give other shares.", "zero_of_the_shifts": "The blank only adds HfO₂ to HfO₂, which should shift nothing, yet its vacuum step lies 0.26 ± 0.05 V from that of the stack with no layer, for an unknown cause. So the zero of these shifts is unsure by about that much, and those from the blank were mostly more negative than the measured ones. This layer's mean shift is negative from the blank and positive from the stack with no layer, so the calculation doesn't show which way it moves a threshold.", "threshold_shift_of_all_cells_V": {"mean": -0.132, "standard_error": 0.067, "cells": 126, "mean_from_the_stack_with_no_layer": 0.133}, "r2SCAN": {"vacuum_step_hafnia_less_silica_eV": -1.695, "slab_gap_eV": 3.506, "highest_filled_state_shares": {"O": 0.95, "Si": 0.0, "Hf": 0.03, "Nb": 0.01, "Zr": 0.01}, "lowest_empty_state_shares": {"O": 0.32, "Si": 0.01, "Hf": 0.04, "Nb": 0.63, "Zr": 0.0}, "threshold_shift_V": 0.399, "largest_force_left_eV_per_angstrom": 0.065, "dopants": {"Nb": {"effective_coordination_number": 4.12, "oxygen_bond_angstrom": 1.887, "share_of_its_oxygens_on_Si": 0.33, "share_of_its_oxygens_on_Hf": 0.4}, "Zr": {"effective_coordination_number": 5.0, "oxygen_bond_angstrom": 2.052, "share_of_its_oxygens_on_Si": 0.26, "share_of_its_oxygens_on_Hf": 0.53}}, "Si_O_Si_bridges": 43, "oxygens_on_one_Si": 10, "O_O_bonds": 0}, "structure_from_the_learned_potentials": {"cell_angstrom": [10.5, 10.5, 30.0], "elements": "O O Si O O O O Si O O O Si O O O Si O Si Si O O O O O O O Si O Si Si O O O Si O O Si O Si O Si O O O O Si O O Si O Si O O O O Si O O Si O O Si Si O O Si Si O Si Si O O O O Hf O O O O O O O O O Hf Hf O Hf Hf O O Hf O Hf O O O Hf O Hf Hf O O O O O O Hf Hf O O O Hf Hf O O Hf O Hf O O Hf O O O Hf O O O O Hf Hf O Hf O O O Hf O O O O Hf Hf Nb Zr O O O O O O O O O O O Nb Nb Zr Zr O O O Nb O O Zr O O", "tags": "10001001100001100100101100100110101011111001100111110011100001001111001122121112221222121112211211212121222122111212121122221221111222112111212111111111111111111111111111", "positions_angstrom": [[6.277, 9.076, 10.178], [10.329, 9.98, 5.698], [3.38, 1.358, 6.401], [6.757, 5.049, 8.595], [0.697, 9.183, 10.161], [6.169, 8.656, 5.898], [4.841, 9.188, 8.08], [3.063, 8.894, 11.76], [3.725, 4.75, 12.01], [3.032, 5.545, 5.473], [8.821, 7.913, 5.774], [7.364, 7.682, 6.441], [7.902, 3.769, 6.626], [8.081, 7.302, 10.565], [3.225, 2.322, 10.708], [0.332, 0.782, 6.516], [10.494, 8.426, 7.806], [4.173, 2.105, 9.406], [10.331, 9.633, 8.895], [9.469, 2.91, 8.622], [8.897, 4.322, 10.675], [4.723, 3.605, 9.222], [4.885, 6.102, 10.15], [5.234, 0.901, 9.712], [10.488, 4.592, 6.918], [1.016, 7.548, 5.507], [10.137, 3.624, 9.956], [3.54, 8.05, 6.135], [9.413, 3.357, 7.061], [4.251, 6.249, 11.654], [7.833, 2.774, 12.742], [0.295, 0.471, 8.12], [0.324, 2.81, 11.192], [10.304, 8.426, 6.176], [2.993, 7.274, 11.628], [1.853, 0.997, 6.08], [0.196, 9.077, 11.698], [10.428, 6.662, 14.853], [3.5, 3.144, 12.095], [4.773, 2.464, 12.833], [0.642, 3.016, 12.804], [9.912, 2.078, 6.194], [6.963, 6.157, 6.138], [6.403, 4.263, 11.15], [0.793, 4.64, 9.388], [3.625, 4.202, 6.239], [1.872, 6.428, 7.638], [1.628, 9.299, 12.467], [7.646, 8.458, 9.518], [3.535, 9.469, 10.306], [5.714, 4.756, 9.777], [9.617, 10.224, 11.963], [3.558, 1.579, 8.008], [3.666, 2.724, 5.549], [0.206, 4.459, 13.427], [4.947, 9.802, 9.569], [4.222, 9.455, 12.729], [4.324, 0.111, 5.934], [2.386, 6.914, 6.154], [5.187, 4.408, 6.606], [7.48, 7.823, 8.041], [8.503, 7.116, 12.134], [4.714, 9.126, 6.479], [2.556, 3.998, 7.462], [9.196, 4.488, 15.695], [7.844, 4.184, 11.9], [10.486, 5.057, 14.93], [2.23, 2.874, 13.024], [6.7, 4.818, 6.983], [1.29, 4.928, 7.874], [8.156, 5.614, 12.663], [8.759, 9.643, 9.358], [6.415, 5.726, 24.463], [1.165, 8.48, 22.702], [5.194, 9.959, 16.628], [1.157, 5.752, 22.511], [9.969, 4.525, 20.811], [5.383, 8.613, 15.074], [9.851, 8.826, 17.02], [4.669, 8.482, 22.691], [4.667, 0.507, 22.506], [6.415, 0.476, 24.458], [6.37, 3.561, 14.995], [2.912, 5.728, 24.457], [9.918, 9.6, 23.0], [8.163, 1.763, 24.095], [2.834, 4.78, 20.973], [8.164, 7.012, 24.093], [1.072, 0.457, 20.413], [2.932, 10.154, 20.838], [3.109, 6.292, 17.034], [4.665, 1.765, 24.089], [4.664, 3.231, 22.7], [5.54, 3.282, 19.327], [8.452, 10.045, 18.852], [9.915, 8.165, 24.527], [6.222, 7.061, 20.182], [8.114, 0.679, 20.469], [6.413, 8.167, 24.514], [4.465, 5.992, 20.404], [4.665, 7.017, 24.084], [6.531, 9.69, 20.829], [6.413, 2.917, 24.524], [1.177, 9.728, 18.84], [1.161, 3.228, 22.7], [9.912, 5.723, 24.463], [8.171, 8.477, 22.702], [9.962, 8.435, 19.094], [9.91, 4.347, 22.993], [9.911, 2.915, 24.52], [4.282, 4.796, 18.78], [9.771, 1.816, 20.506], [9.983, 3.296, 19.154], [2.911, 4.348, 22.993], [9.967, 9.746, 20.867], [2.918, 8.167, 24.514], [4.76, 0.493, 20.369], [9.918, 0.475, 24.472], [8.859, 0.15, 16.722], [5.609, 0.008, 18.619], [2.912, 2.916, 24.52], [2.918, 9.6, 22.989], [8.17, 0.501, 22.515], [4.666, 5.752, 22.507], [9.887, 7.01, 20.594], [1.163, 1.764, 24.092], [2.919, 0.476, 24.456], [2.956, 7.219, 20.018], [4.835, 8.232, 17.922], [8.21, 7.379, 18.744], [6.609, 8.654, 18.925], [6.415, 4.348, 22.994], [8.161, 3.224, 22.7], [1.162, 7.014, 24.091], [6.506, 1.827, 20.483], [6.706, 0.185, 13.347], [8.162, 5.751, 22.511], [1.2, 5.97, 20.348], [7.134, 9.601, 16.804], [1.24, 1.924, 18.978], [1.16, 0.505, 22.511], [1.155, 4.553, 18.752], [6.421, 9.6, 22.989], [8.107, 5.894, 20.211], [5.881, 8.745, 13.359], [7.82, 3.298, 16.486], [9.04, 2.05, 17.73], [3.281, 10.324, 17.442], [5.015, 1.057, 15.4], [1.26, 4.636, 15.91], [5.316, 6.983, 12.645], [6.334, 4.594, 20.765], [0.618, 0.79, 16.41], [10.072, 7.64, 12.169], [10.413, 1.891, 13.656], [7.917, 1.528, 15.37], [9.428, 9.972, 14.78], [6.006, 1.987, 14.147], [2.467, 4.653, 17.347], [2.683, 8.174, 17.954], [0.287, 8.508, 15.319], [3.981, 2.096, 19.645], [7.688, 8.139, 13.088], [8.384, 4.49, 18.736], [2.038, 1.222, 17.394], [2.05, 8.512, 16.08], [6.256, 2.925, 17.618], [8.802, 0.811, 13.382], [0.942, 7.142, 18.571], [2.953, 2.809, 16.88]]}, "structure_after_r2SCAN": {"cell_angstrom": [10.5, 10.5, 30.0], "elements": "O O Si O O O O Si O O O Si O O O Si O Si Si O O O O O O O Si O Si Si O O O Si O O Si O Si O Si O O O O Si O O Si O Si O O O O Si O O Si O O Si Si O O Si Si O Si Si O O O O Hf O O O O O O O O O Hf Hf O Hf Hf O O Hf O Hf O O O Hf O Hf Hf O O O O O O Hf Hf O O O Hf Hf O O Hf O Hf O O Hf O O O Hf O O O O Hf Hf O Hf O O O Hf O O O O Hf Hf Nb Zr O O O O O O O O O O O Nb Nb Zr Zr O O O Nb O O Zr O O", "tags": "10001001100001100100101100100110101011111001100111110011100001001111001122121112221222121112211211212121222122111212121122221221111222112111212111111111111111111111111111", "positions_angstrom": [[6.29, 9.066, 10.184], [10.329, 9.98, 5.698], [3.38, 1.358, 6.401], [6.757, 5.049, 8.595], [0.709, 9.165, 10.147], [6.169, 8.656, 5.898], [4.841, 9.188, 8.08], [3.105, 8.894, 11.759], [3.758, 4.752, 12.048], [3.032, 5.545, 5.473], [8.821, 7.913, 5.774], [7.364, 7.682, 6.441], [7.902, 3.769, 6.626], [8.117, 7.29, 10.542], [3.286, 2.305, 10.734], [0.332, 0.782, 6.516], [10.494, 8.426, 7.806], [4.194, 2.097, 9.402], [10.331, 9.633, 8.895], [9.469, 2.91, 8.622], [8.926, 4.29, 10.689], [4.723, 3.605, 9.222], [4.905, 6.089, 10.165], [5.27, 0.901, 9.684], [10.488, 4.592, 6.918], [1.016, 7.548, 5.507], [10.161, 3.607, 9.951], [3.54, 8.05, 6.135], [9.413, 3.357, 7.061], [4.283, 6.248, 11.67], [7.853, 2.766, 12.757], [0.295, 0.471, 8.12], [0.372, 2.79, 11.173], [10.304, 8.426, 6.176], [3.03, 7.277, 11.624], [1.853, 0.997, 6.08], [0.234, 9.041, 11.688], [10.518, 6.625, 14.839], [3.551, 3.139, 12.117], [4.833, 2.492, 12.871], [0.694, 2.995, 12.781], [9.912, 2.078, 6.194], [6.963, 6.157, 6.138], [6.428, 4.234, 11.14], [0.8, 4.637, 9.388], [3.625, 4.202, 6.239], [1.872, 6.428, 7.638], [1.662, 9.279, 12.458], [7.659, 8.453, 9.514], [3.558, 9.491, 10.311], [5.725, 4.745, 9.78], [9.655, 10.183, 11.962], [3.558, 1.579, 8.008], [3.666, 2.724, 5.549], [0.279, 4.448, 13.398], [4.968, 9.802, 9.563], [4.264, 9.453, 12.728], [4.324, 0.111, 5.934], [2.386, 6.914, 6.154], [5.187, 4.408, 6.606], [7.48, 7.823, 8.041], [8.543, 7.097, 12.108], [4.714, 9.126, 6.479], [2.556, 3.998, 7.462], [9.37, 4.429, 15.718], [7.864, 4.167, 11.9], [10.627, 5.023, 14.919], [2.276, 2.838, 13.029], [6.7, 4.818, 6.983], [1.29, 4.928, 7.874], [8.182, 5.602, 12.648], [8.76, 9.651, 9.352], [6.581, 5.715, 24.438], [1.331, 8.469, 22.677], [5.351, 9.959, 16.596], [1.323, 5.741, 22.486], [10.162, 4.503, 20.779], [5.472, 8.601, 15.059], [9.988, 8.804, 17.003], [4.835, 8.471, 22.666], [4.834, 0.496, 22.481], [6.582, 0.465, 24.433], [6.485, 3.57, 15.028], [3.079, 5.716, 24.432], [10.084, 9.589, 22.975], [8.33, 1.752, 24.07], [2.992, 4.768, 20.944], [8.33, 7.001, 24.068], [1.227, 0.466, 20.388], [3.081, 10.124, 20.814], [3.274, 6.24, 16.999], [4.831, 1.754, 24.064], [4.83, 3.22, 22.675], [5.68, 3.248, 19.332], [8.598, 10.023, 18.83], [10.081, 8.154, 24.502], [6.386, 7.03, 20.146], [8.269, 0.663, 20.446], [6.579, 8.156, 24.49], [4.627, 5.966, 20.371], [4.831, 7.006, 24.059], [6.7, 9.666, 20.807], [6.579, 2.906, 24.499], [1.335, 9.806, 18.762], [1.327, 3.217, 22.675], [10.078, 5.712, 24.438], [8.337, 8.466, 22.677], [10.12, 8.428, 19.07], [10.076, 4.336, 22.968], [10.078, 2.904, 24.495], [4.437, 4.761, 18.756], [9.914, 1.807, 20.481], [10.152, 3.279, 19.131], [3.078, 4.337, 22.968], [10.143, 9.735, 20.836], [3.084, 8.156, 24.489], [4.908, 0.456, 20.356], [10.084, 0.464, 24.447], [8.986, 0.134, 16.712], [5.732, -0.041, 18.606], [3.078, 2.905, 24.495], [3.084, 9.588, 22.964], [8.337, 0.49, 22.49], [4.832, 5.741, 22.482], [10.052, 6.992, 20.569], [1.329, 1.752, 24.067], [3.086, 0.464, 24.432], [3.141, 7.202, 19.98], [5.009, 8.185, 17.877], [8.383, 7.361, 18.728], [6.764, 8.623, 18.887], [6.581, 4.337, 22.969], [8.328, 3.213, 22.675], [1.328, 7.003, 24.066], [6.662, 1.797, 20.465], [6.766, 0.188, 13.338], [8.328, 5.74, 22.486], [1.367, 5.955, 20.311], [7.277, 9.566, 16.791], [1.391, 1.937, 18.965], [1.326, 0.494, 22.486], [1.312, 4.559, 18.676], [6.588, 9.589, 22.964], [8.267, 5.876, 20.181], [5.938, 8.753, 13.341], [7.948, 3.281, 16.496], [9.182, 2.024, 17.725], [3.429, 10.247, 17.358], [5.147, 1.071, 15.408], [1.439, 4.611, 15.841], [5.352, 6.99, 12.647], [6.497, 4.571, 20.749], [0.727, 0.748, 16.369], [10.118, 7.598, 12.149], [10.452, 1.88, 13.634], [8.024, 1.512, 15.374], [9.52, 9.947, 14.772], [6.106, 2.014, 14.144], [2.639, 4.594, 17.294], [2.866, 8.126, 17.887], [0.389, 8.474, 15.284], [4.126, 2.063, 19.666], [7.736, 8.136, 13.051], [8.539, 4.471, 18.722], [2.134, 1.117, 17.389], [2.148, 8.442, 16.048], [6.404, 2.846, 17.638], [8.862, 0.771, 13.388], [1.118, 7.169, 18.578], [3.049, 2.711, 16.888]]}, "run_times": ["melt and quench of 2 cells with the learned potential PET-MAD, 64 runs (170 atoms): 2,002 to 7,638 s each on 4 vCPUs (AMD EPYC, Intel Xeon).", "r²SCAN relaxation, 128 runs (170 atoms): 120 to 1,322 s each on 16 vCPUs (AMD EPYC, Intel Xeon).", "HSE06 single point, 4 runs (170 atoms): 693 to 792 s each on 16 vCPUs (AMD EPYC)."]}